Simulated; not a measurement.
{"formula": "AlSb", "space_group": "F-43m", "property": "a dopant's or impurity's charge states, levels and formation energy", "of": {"defect": "Nb on Al's site"}, "series": ["Guests on Al's site in AlSb (F-43m)", "Nb on Al's site in different crystals"], "results": {"r²SCAN+rVV10": {"method": {"name": "r²SCAN+rVV10 supercell at one k-point, searched from several starting structures in PBEsol, corrected for its size, and set against HSE06's band edges, with the energies of the states that are stable or nearly so from a larger supercell of 128 atoms at four k-points", "program": "VASP 6.6.1 for the supercells and the alignment of the band edges, and our DFT code for the host's permittivities, gap in HSE06 and competing phases, with our own scripts for the search, the relaxations and the size correction", "known_error": "As it's run here, against 33 measured levels of 4d and 5d metals on a site (21 in Si or Ge), this method was 0.18 eV off on average, or 14% of the gap (35% at worst), and mostly too high, where guessing mid-gap is 26% off. Any that it didn't find in the gap (5) count as at its edge. That passed our mark. The tests of the method as it's run here weren't blind: the calculation, and our rules for which values count, were refined after results on those cases had been seen, though nothing was fitted to them. Formation energies were checked only for 8 interstitial 3d metals in Si, and were 0.43 eV (16%) from measured ones on average, and mostly too low.", "formation_energies": "They are VASP's, all raised by 0.01 eV, which is our DFT code's difference from it on single points at a charge of 0, each with its own elements. That is because VASP's PAW files here are lighter."}, "values": {"host_band_gap_in_HSE06_eV": 1.76, "stable_charges": [1, 0, -1, -2], "further_charges_may_be_stable": true, "transition_levels": [{"charges": "+1/0", "above_valence_band_eV": 0.24, "below_conduction_band_eV": 1.52}, {"charges": "0/-1", "above_valence_band_eV": 1.42, "below_conduction_band_eV": 0.33}, {"charges": "-1/-2", "above_valence_band_eV": 1.69, "below_conduction_band_eV": 0.07}], "formation_energy_with_fermi_level_at_valence_band_top_eV": {"+2": 2.51, "+1": 2.41, "0": 2.65, "-1": 4.07, "-2": 5.76}, "formation_energy_with_fermi_level_in_mid_gap_eV": 2.65, "growth_for_these_energies": {"favours_the_defect": "most", "chemical_potentials_from_elements_at_0_K_eV": {"Nb": -0.81, "Al": -0.37}, "in_equilibrium_with": ["solid NbSb₂ from the Materials Project", "solid NbAl₃ from the Materials Project"]}, "unpaired_electrons": {"+1": 1, "0": 2, "-1": 3, "-2": 2}, "capture_of_a_carrier": {"check_of_the_relaxation_energy": {"method": "r²SCAN+rVV10 in VASP, on its own structures, corrected for each cell's size", "in_the_first_supercell_at_one_k_point_eV": 0.68, "in_128_atoms_with_four_k_points_eV": 0.68}, "charge_before": -1, "captures": "hole", "zero_phonon_line_eV": 1.42, "relaxation_energy_eV": 0.68, "mean_phonon_energy_meV": null, "huang_rhys_factor": null, "classical_barrier_to_nonradiative_capture_eV": null, "emission_peak_if_radiative_eV": 0.74, "emission_width_at_300_K_eV": 0.44}}, "bader_charges": {"method": "Bader's partition of r²SCAN+rVV10's density in our DFT code, on VASP's structures and spins, in units of e. They are usually much smaller than formal charges.", "by_the_cell's_charge": {"+1": {"guest": 1.08, "atom_that_it_replaces": 1.84, "nearest_neighbours": [{"element": "Sb", "count": 4, "mean_charge": -1.51, "in_the_perfect_crystal": -1.84}]}, "0": {"guest": 0.99, "atom_that_it_replaces": 1.84, "nearest_neighbours": [{"element": "Sb", "count": 4, "mean_charge": -1.62, "in_the_perfect_crystal": -1.84}]}, "−1": {"guest": 0.77, "atom_that_it_replaces": 1.84, "nearest_neighbours": [{"element": "Al", "count": 3, "mean_charge": 1.66, "in_the_perfect_crystal": 1.84}, {"element": "Sb", "count": 6, "mean_charge": -1.67, "in_the_perfect_crystal": -1.84}]}, "−2": {"guest": 0.46, "atom_that_it_replaces": 1.84, "nearest_neighbours": [{"element": "Al", "count": 3, "mean_charge": 1.64, "in_the_perfect_crystal": 1.84}, {"element": "Sb", "count": 6, "mean_charge": -1.69, "in_the_perfect_crystal": -1.84}]}}}, "second_code": {"method": "Our DFT code repeated the stable states in r²SCAN+rVV10 as single points on VASP's structures and spins, with its own PAW files and its own energies of the elements. It then searched each for a lower electronic state, with the spin free and the atoms held. The structures, the band edges, any change in a larger supercell and any hydrogen-like estimate are taken from the first calculation, so those aren't checked.", "levels_above_valence_band": {"(+1/0)": {"VASP_eV": 0.24, "dft_eV": 0.24, "difference_as_percent_of_the_gap": 0.2}, "(0/−1)": {"VASP_eV": 1.42, "dft_eV": 1.47, "difference_as_percent_of_the_gap": 2.9}, "(−1/−2)": {"VASP_eV": 1.69, "dft_eV": 1.7, "difference_as_percent_of_the_gap": 0.9}}, "formation_energy_from_the_elements_in_mid_gap": {"VASP_eV": 2.2, "dft_eV": 2.21, "difference_as_percent": 0.5}, "search_by_charge": {"+1": "It found no state more than 0.05 eV lower.", "0": "It found no state more than 0.05 eV lower.", "−1": "It found no state more than 0.05 eV lower.", "−2": "It found no state more than 0.05 eV lower."}}}, "HSE06": {"method": {"name": "HSE06 supercell at one k-point, with the atoms relaxed from where r²SCAN+rVV10 left them after a search in PBEsol, and corrected for its size, with r²SCAN+rVV10's changes of energy in a larger supercell of 128 atoms at four k-points", "program": "Our DFT code, after the semilocal runs in VASP 6.6.1, with our own scripts for the search, the relaxations and the size correction", "known_error": "As it's run here, against 33 measured levels of 4d and 5d metals on a site (21 in Si or Ge), this method was 0.12 eV off on average, or 10% of the gap (32% at worst), and mostly too high, where guessing mid-gap is 26% off. Any that it didn't find in the gap (6) count as at its edge. That passed our mark. The tests of the method as it's run here weren't blind: the calculation, and our rules for which values count, were refined after results on those cases had been seen, though nothing was fitted to them."}, "values": {"host_band_gap_eV": 1.76, "stable_charges": [1, 0, -1, -2], "further_charges_may_be_stable": true, "transition_levels": [{"charges": "+1/0", "above_valence_band_eV": 0.07, "below_conduction_band_eV": 1.68}, {"charges": "0/-1", "above_valence_band_eV": 1.41, "below_conduction_band_eV": 0.35}, {"charges": "-1/-2", "above_valence_band_eV": 1.67, "below_conduction_band_eV": 0.09}], "capture_of_a_carrier": {"check_of_the_relaxation_energy": {"method": "r²SCAN+rVV10 in VASP, on its own structures, corrected for each cell's size", "in_the_first_supercell_at_one_k_point_eV": 0.68, "in_128_atoms_with_four_k_points_eV": 0.68}, "charge_before": -1, "captures": "hole", "zero_phonon_line_eV": 1.41, "relaxation_energy_eV": 0.8, "mean_phonon_energy_meV": null, "huang_rhys_factor": null, "classical_barrier_to_nonradiative_capture_eV": null, "emission_peak_if_radiative_eV": 0.61, "emission_width_at_300_K_eV": 0.48}}}, "DD-RSH-CAM": {"method": {"name": "DD-RSH-CAM supercell at one k-point, with the atoms relaxed from where r²SCAN+rVV10 left them after a search in PBEsol, and corrected for its size, with r²SCAN+rVV10's changes of energy in a larger supercell of 128 atoms at four k-points", "program": "Our DFT code, after the semilocal runs in VASP 6.6.1, with our own scripts for the search, the relaxations and the size correction", "known_error": "As it's run here, against 31 measured levels of 4d and 5d metals on a site (21 in Si or Ge), this method was 0.17 eV off on average, or 13% of the gap (32% at worst), and mostly too high, where guessing mid-gap is 25% off. Any that it didn't find in the gap (6) count as at its edge. That passed our mark. It gave no value for 2 more. The tests of the method as it's run here weren't blind: the calculation, and our rules for which values count, were refined after results on those cases had been seen, though nothing was fitted to them."}, "values": {"host_band_gap_eV": 1.79, "stable_charges": [1, 0, -1, -2], "further_charges_may_be_stable": true, "transition_levels": [{"charges": "+1/0", "above_valence_band_eV": 0.04, "below_conduction_band_eV": 1.75}, {"charges": "0/-1", "above_valence_band_eV": 1.35, "below_conduction_band_eV": 0.44}, {"charges": "-1/-2", "above_valence_band_eV": 1.71, "below_conduction_band_eV": 0.08}], "capture_of_a_carrier": {"check_of_the_relaxation_energy": {"method": "r²SCAN+rVV10 in VASP, on its own structures, corrected for each cell's size", "in_the_first_supercell_at_one_k_point_eV": 0.68, "in_128_atoms_with_four_k_points_eV": 0.68}, "charge_before": -1, "captures": "hole", "zero_phonon_line_eV": 1.35, "relaxation_energy_eV": 0.75, "mean_phonon_energy_meV": null, "huang_rhys_factor": null, "classical_barrier_to_nonradiative_capture_eV": null, "emission_peak_if_radiative_eV": 0.59, "emission_width_at_300_K_eV": 0.47}}}}, "agreement": "The functionals r²SCAN+rVV10, HSE06 and DD-RSH-CAM agree that this defect can turn positive (a donor level) or negative (an acceptor level), and that it is stable at a charge of +1, 0, −1 and −2. A level counts here however deep it is, and needn't dope the crystal. Further charges may be stable in each. Of the levels that can be compared, (+1/0) differs most: r²SCAN+rVV10, HSE06 and DD-RSH-CAM put it 14%, 4% and 2% of the way up their gaps, and differ by 12% of the gap. These results aren't independent: the hybrids start from r²SCAN+rVV10's structures and spins, or from each other's, and try no other charge, and r²SCAN+rVV10 takes HSE06's band edges.", "formation_energy_from_the_elements_in_mid_gap": {"about": "The guest comes from its element at 0 K, and any atom that it replaces returns to its own, so no compound limits their chemical potentials. The Fermi level is in the middle of HSE06's gap, and each method has its own lowest charge there. The elements have r²SCAN's structures and magnetic orders in each method, but for weak moments and moves worth under 0.05 eV, and any change that r²SCAN found in a larger supercell is added in each. Unless it's noted otherwise, the r²SCAN and rev-vdW-DF2 values are VASP's, shifted by our DFT code's difference from it on single points in r²SCAN. The HSE06 value comes from the same code and supercells as its levels, with no dispersion forces. The rev-vdW-DF2 value comes from single points in VASP on r²SCAN's structures and spins, at each charge within 0.5 eV of the lowest in r²SCAN. HSE06's and rev-vdW-DF2's formation energies haven't been checked against measurements. HSE06's value rests on elemental Nb, and a hybrid is poorly suited to a metal with partly filled d bands.", "r²SCAN+rVV10": {"program": "VASP, shifted towards our DFT code", "charge": 0, "energy_eV": 2.21}, "HSE06": {"program": "our DFT code", "charge": 0, "energy_eV": 2.2, "by_charge_with_fermi_level_at_valence_band_top_eV": {"+1": 2.13, "0": 2.2, "−1": 3.61, "−2": 5.28}}, "rev-vdW-DF2": {"program": "VASP, shifted towards our DFT code", "charge": 0, "energy_eV": 2.65}, "agreement": {"on_the_sign": "they agree", "spread_eV": 0.45, "spread_as_percent_of_the_mean_size": 19}}, "explaining_quantities": {"about": "These are for the first supercell, and the charges that came out stable, except those whose energy is only an estimate. Each functional relaxes from the last one's structure, and stops once it's predicted to gain under 8 meV more (16 in r²SCAN, after its first step), so distances may be a few hundredths of an Å off its own minimum, or still the last one's. One k-point can split bonds that should be equal, by as much as 6% for a soft centre in a narrow gap, and so a splitting of that size doesn't show a real distortion. A guest's move off its site may be false too. Orbitals are Kohn–Sham ones at the supercell's one k-point, which misses the band edges, and count from that functional's own valence-band top with no correction for the cell's charge, so they aren't transition levels. The nearest atoms needn't all be bonded.", "host_band_edges_on_r²SCAN+rVV10's_structure_with_the_mean_potentials_aligned": {"r²SCAN+rVV10": {"valence_band_top_eV": 0.0, "conduction_band_bottom_eV": 1.42}, "HSE06": {"valence_band_top_eV": -0.26, "conduction_band_bottom_eV": 1.49}}, "host_static_permittivity_in_r²SCAN_principal_values": [11.5, 11.5, 11.5], "r²SCAN+rVV10": {"moments_and_shares": "within VASP's atomic spheres", "nearest_atoms_of_the_replaced_atom_Å": {"Sb": [2.67, 2.67, 2.67, 2.67]}, "by_charge": {"+1": {"nearest_atoms_Å": {"Sb": [2.73, 2.74, 2.74, 2.74]}, "guest_off_its_site_Å": 0.14, "largest_move_of_a_host_atom_Å": 0.15, "the_cell's_moment_μB": 1, "moment_on_the_guest_μB": 0.82, "highest_filled_orbital": {"eV": -0.18, "percent_on_the_guest": 61}, "lowest_empty_orbital": {"eV": 0.26, "percent_on_the_guest": 80}}, "0": {"nearest_atoms_Å": {"Sb": [2.75, 2.75, 2.76, 2.76]}, "guest_off_its_site_Å": 0.09, "largest_move_of_a_host_atom_Å": 0.13, "the_cell's_moment_μB": 2, "moment_on_the_guest_μB": 1.42, "highest_filled_orbital": {"eV": 0.07, "percent_on_the_guest": 76}, "lowest_empty_orbital": {"eV": 1.32, "percent_on_the_guest": 62}}, "-1": {"nearest_atoms_Å": {"Al": [2.83, 2.86, 2.87], "Sb": [2.92, 2.92, 2.92, 3.11, 3.11, 3.12]}, "guest_off_its_site_Å": 2.5, "largest_move_of_a_host_atom_Å": 0.47, "the_cell's_moment_μB": 3, "moment_on_the_guest_μB": 1.72, "highest_filled_orbital": {"eV": 0.34, "percent_on_the_guest": 60}, "lowest_empty_orbital": {"eV": 1.31, "percent_on_the_guest": 59}}, "-2": {"nearest_atoms_Å": {"Al": [2.66, 2.83, 2.85], "Sb": [2.92, 2.92, 2.95, 3.07, 3.11, 3.12]}, "guest_off_its_site_Å": 2.57, "largest_move_of_a_host_atom_Å": 0.45, "the_cell's_moment_μB": 2, "moment_on_the_guest_μB": 1.16, "highest_filled_orbital": {"eV": 0.91, "percent_on_the_guest": 61}, "lowest_empty_orbital": {"eV": 1.45, "percent_on_the_guest": 56}}}}, "HSE06": {"moments_and_shares": "Hirshfeld's and Voronoi's, in our DFT code", "nearest_atoms_of_the_replaced_atom_Å": {"Sb": [2.67, 2.67, 2.67, 2.67]}, "by_charge": {"+1": {"nearest_atoms_Å": {"Sb": [2.72, 2.72, 2.72, 2.72]}, "guest_off_its_site_Å": 0.13, "largest_move_of_a_host_atom_Å": 0.12, "the_cell's_moment_μB": 1, "moment_on_the_guest_μB": 0.94, "highest_filled_orbital": {"eV": -0.28, "percent_on_the_guest": 2}, "lowest_empty_orbital": {"eV": 0.71, "percent_on_the_guest": 60}}, "0": {"nearest_atoms_Å": {"Sb": [2.73, 2.73, 2.74, 2.75]}, "guest_off_its_site_Å": 0.09, "largest_move_of_a_host_atom_Å": 0.11, "the_cell's_moment_μB": 2, "moment_on_the_guest_μB": 1.69, "highest_filled_orbital": {"eV": -0.17, "percent_on_the_guest": 44}, "lowest_empty_orbital": {"eV": 1.67, "percent_on_the_guest": 38}}, "-1": {"nearest_atoms_Å": {"Al": [2.85, 2.88, 2.88], "Sb": [2.91, 2.91, 2.91, 3.11, 3.11, 3.12]}, "guest_off_its_site_Å": 2.49, "largest_move_of_a_host_atom_Å": 0.46, "the_cell's_moment_μB": 3, "moment_on_the_guest_μB": 2.07, "highest_filled_orbital": {"eV": 0.26, "percent_on_the_guest": 30}, "lowest_empty_orbital": {"eV": 1.74, "percent_on_the_guest": 28}}, "-2": {"no_atom_moved_in_this_functional": true, "nearest_atoms_Å": {"Al": [2.66, 2.83, 2.85], "Sb": [2.92, 2.92, 2.95, 3.07, 3.11, 3.12]}, "guest_off_its_site_Å": 2.57, "largest_move_of_a_host_atom_Å": 0.45, "the_cell's_moment_μB": 2, "moment_on_the_guest_μB": 1.39, "highest_filled_orbital": {"eV": 0.92, "percent_on_the_guest": 37}, "lowest_empty_orbital": {"eV": 1.87, "percent_on_the_guest": 26}}}}, "DD-RSH-CAM": {"moments_and_shares": "Hirshfeld's and Voronoi's, in our DFT code", "nearest_atoms_of_the_replaced_atom_Å": {"Sb": [2.67, 2.67, 2.67, 2.67]}, "by_charge": {"+1": {"nearest_atoms_Å": {"Sb": [2.71, 2.71, 2.72, 2.72]}, "guest_off_its_site_Å": 0.14, "largest_move_of_a_host_atom_Å": 0.12, "the_cell's_moment_μB": 1, "moment_on_the_guest_μB": 0.98, "highest_filled_orbital": {"eV": -0.27, "percent_on_the_guest": 2}, "lowest_empty_orbital": {"eV": 0.8, "percent_on_the_guest": 58}}, "0": {"nearest_atoms_Å": {"Sb": [2.73, 2.73, 2.75, 2.75]}, "guest_off_its_site_Å": 0.1, "largest_move_of_a_host_atom_Å": 0.12, "the_cell's_moment_μB": 2, "moment_on_the_guest_μB": 1.73, "highest_filled_orbital": {"eV": -0.22, "percent_on_the_guest": 2}, "lowest_empty_orbital": {"eV": 1.73, "percent_on_the_guest": 37}}, "-1": {"nearest_atoms_Å": {"Al": [2.85, 2.88, 2.88], "Sb": [2.9, 2.9, 2.91, 3.11, 3.11, 3.11]}, "guest_off_its_site_Å": 2.49, "largest_move_of_a_host_atom_Å": 0.49, "the_cell's_moment_μB": 3, "moment_on_the_guest_μB": 2.09, "highest_filled_orbital": {"eV": 0.18, "percent_on_the_guest": 25}, "lowest_empty_orbital": {"eV": 1.8, "percent_on_the_guest": 26}}, "-2": {"no_atom_moved_in_this_functional": true, "nearest_atoms_Å": {"Al": [2.66, 2.83, 2.85], "Sb": [2.92, 2.92, 2.95, 3.07, 3.11, 3.12]}, "guest_off_its_site_Å": 2.57, "largest_move_of_a_host_atom_Å": 0.45, "the_cell's_moment_μB": 2, "moment_on_the_guest_μB": 1.44, "highest_filled_orbital": {"eV": 0.92, "percent_on_the_guest": 35}, "lowest_empty_orbital": {"eV": 1.93, "percent_on_the_guest": 24}}}}}, "structure": {"host": {"relaxed_in": "r²SCAN+rVV10", "relaxed_by": "our DFT code", "cell": {"a": 6.158}, "sites": [["Al", "4a", 0, 0, 0], ["Sb", "4c", 0.25, 0.25, 0.25]], "starting_structure": "a measured one from the Crystallography Open Database"}, "defect_in_r²SCAN+rVV10": {"supercell_vectors_Å": [[9.237, 0.0, -9.237], [0.0, 9.237, -9.237], [9.237, 9.237, 0.0]], "the_16_nearest_atoms_from_the_guest_by_charge_Å": {"+1": [["Sb", -1.62, -1.49, 1.63], ["Sb", 1.66, -1.48, -1.59], ["Sb", -1.5, 1.74, -1.49], ["Sb", 1.53, 1.71, 1.51], ["Al", 0.0, -2.98, -3.1], ["Al", -3.11, -2.99, -0.01], ["Al", 0.04, -2.98, 3.13], ["Al", -3.06, 0.14, -3.07], ["Al", 3.15, -2.98, 0.05], ["Al", 3.1, 0.13, 3.1], ["Al", -3.09, 0.18, 3.13], ["Al", 3.14, 0.18, -3.1], ["Al", -3.08, 3.24, 0.06], ["Al", 0.06, 3.24, -3.08], ["Al", -0.01, 3.22, 3.11], ["Al", 3.11, 3.23, -0.02]], "0": [["Sb", -1.61, -1.53, 1.62], ["Sb", 1.62, -1.53, -1.6], ["Sb", -1.56, 1.66, -1.55], ["Sb", 1.56, 1.66, 1.56], ["Al", -3.1, -3.02, 0.0], ["Al", 0.0, -3.02, -3.1], ["Al", 0.01, -3.02, 3.12], ["Al", 3.12, -3.02, 0.02], ["Al", -3.08, 0.1, -3.08], ["Al", 3.09, 0.1, 3.09], ["Al", 3.11, 0.11, -3.09], ["Al", -3.09, 0.11, 3.11], ["Al", 0.02, 3.18, -3.07], ["Al", -3.08, 3.17, 0.02], ["Al", 0.0, 3.17, 3.09], ["Al", 3.09, 3.17, -0.01]], "-1": [["Al", -1.6, 1.69, -1.61], ["Al", 1.62, -1.65, -1.68], ["Al", -1.68, -1.66, 1.62], ["Sb", 2.91, 0.0, -0.04], ["Sb", -0.05, -0.01, 2.92], ["Sb", 0.1, 2.92, 0.1], ["Sb", -0.08, -3.11, -0.08], ["Sb", -3.11, -0.05, -0.08], ["Sb", -0.07, -0.05, -3.12], ["Sb", 2.7, 2.75, 2.69], ["Al", 4.49, -1.6, 1.4], ["Al", 1.4, -1.6, 4.5], ["Al", 1.42, 4.5, -1.59], ["Al", -1.6, 4.5, 1.42], ["Al", -1.63, 1.43, 4.49], ["Al", 4.49, 1.44, -1.63]], "-2": [["Al", -1.49, 1.64, -1.48], ["Al", -1.66, -1.6, 1.64], ["Al", 1.66, -1.62, -1.66], ["Sb", 2.92, 0.02, 0.01], ["Sb", 0.01, 0.02, 2.92], ["Sb", 0.22, 2.93, 0.22], ["Sb", -0.03, -3.07, -0.04], ["Sb", 0.01, -0.04, -3.11], ["Sb", -3.12, -0.03, -0.01], ["Sb", 2.76, 2.76, 2.76], ["Al", -1.54, 4.5, 1.44], ["Al", 1.44, 4.5, -1.54], ["Al", -1.58, 1.43, 4.51], ["Al", 4.51, 1.43, -1.58], ["Al", 1.43, -1.57, 4.52], ["Al", 4.52, -1.57, 1.43]]}}}, "notes": {"on all the methods": ["Charges from +2 to −2 were calculated, in a supercell of 54 atoms whose images lie 13.1 Å apart. There, at one mean-value k-point, away from Γ, VASP relaxed 64 defect structures with PBEsol, and then, with r²SCAN+rVV10, the best at each charge that the defect held. A relaxation stops, often at its first step in the second functional, once it is predicted to gain under 4 meV more in the first or 8 meV in the second (16 after its first step), and that gain is counted. One that runs out of steps may have up to 50 meV left. The size correction (after Kumagai and Oba) uses a static permittivity of 11.5. Of the structures in PBEsol, 36 began from random distortions, at charges of +2, +1, 0, −1 and −2. Where PBEsol left other forms near the best there, the lowest few were relaxed in r²SCAN+rVV10 too. Last, four in PBEsol began from the best structure of a nearby charge. That stage, with its finds carried to nearby charges, lowered the first supercell's own state by 0.25 eV at −1 and 0.77 eV at −2.", "At a charge of −1 and −2 it has moved so far that it is really an interstitial beside a vacancy.", "Only the nearest neighbours are listed, so longer bonds may be left out.", "Every value leaves out spin–orbit coupling, which in r²SCAN+rVV10 narrows the host's gap by 0.21 eV (14%).", "The host was relaxed with its symmetry kept. On a coarser k-mesh that both codes took, VASP's gap with the supercell's PAW files differs from our DFT code's in HSE06 by +0.052 eV (+3.0%), and in DD-RSH-CAM by +0.204 eV (+11.4%). The conduction-band bottom is set by our DFT code's gap, so depths below it from VASP's cells would change by as much against VASP's own.", "DD-RSH-CAM's share of exact exchange comes from the electronic permittivity in r²SCAN, and wasn't made self-consistent. Fitted to the screening in the random-phase approximation on r²SCAN's bands, its inverse range is 1.14 Å⁻¹.", "The search can still miss a lower structure. In 91 settled defects of a random sample, twelve further random starting structures at each charge that they held lowered the least energy at some Fermi level by over 0.1 eV in 11, in r²SCAN's first supercell. The median of those falls was 0.4 eV (17% of the gap), and the largest 1.9 eV. Counting unstable charges too, 27 of 424 states fell by over 0.1 eV. This record's values include no such further random structures.", "At a charge of −1, the stage with random starts replaced the search's earlier state, for a gain of under 0.5 eV. That earlier state didn't go on to any larger supercell or hybrid, where it could be the lower. ", "To scale any error here, 0.1 eV is 5.7% of this crystal's gap in HSE06. The tests and other runs of ours that the methods' notes cite mostly used earlier builds of the programs."], "on r²SCAN+rVV10": ["Aligned by the mean electrostatic potential, HSE06's valence-band top lies 0.26 eV below r²SCAN+rVV10's, and its conduction-band bottom 0.07 eV above r²SCAN+rVV10's, whose gap is 1.42 eV with the supercell's settings. Unless it is said below, a deep level stays put while those edges move, so its depth changes by that edge's shift.", "With r²SCAN+rVV10, VASP also relaxed the states that are stable or nearly so in a larger supercell, of 128 atoms whose images lie 17.4 Å apart, and corrected them likewise. That changed their energies by −0.01 eV at +2, +0.04 eV at +1, +0.02 eV at 0, +0.09 eV at −1 and +0.05 eV at −2. In that cell they and the perfect crystal were last relaxed with four k-points in place of one, which by itself changed their energies by up to 0.05 eV. The results include those changes, while the structures and the relaxation that follows a capture are the first cell's. Any other charge takes the change of the nearest one that was repeated. Counting from the valence-band top, the first cell alone gave (+1/0) at 0.26 eV; (0/−1) at 1.36 eV; (−1/−2) at 1.73 eV.", "At a charge of +1, with one unpaired electron and 82% of the atoms' spin on one Nb, it has 4 Sb at 2.74 Å, where Al had 4 Sb at 2.67 Å. At a charge of 0, with two unpaired electrons and 85% of the atoms' spin on one Nb, it has 4 Sb at 2.75 Å, where Al had 4 Sb at 2.67 Å. At a charge of −1, with three unpaired electrons and 90% of the atoms' spin on one Nb, it has 3 Al at 2.83 to 2.87 Å and 6 Sb at 2.92 to 3.12 Å, where Al had 4 Sb at 2.67 Å (of which 1 Sb is now 4.70 Å away), and lies 2.5 Å off the site. At a charge of −2, with two unpaired electrons and 88% of the atoms' spin on one Nb, it has 3 Al at 2.66 to 2.85 Å and 6 Sb at 2.92 to 3.12 Å, where Al had 4 Sb at 2.67 Å (of which 1 Sb is now 4.78 Å away), and lies 2.6 Å off the site.", "At a charge of −1 the defect can capture a hole from the valence-band top, which frees 1.42 eV. The atoms then rearrange, by 24.8 amu^½ Å in mass-weighted distance, and give 0.68 eV to phonons, so the emission peaks at 0.74 eV. An atom moves by 1.5 Å or more, even to the nearest copy of the final structure. Any error in HSE06's gap passes into these energies. One pair of parabolas doesn't describe so long a move, so the phonons' energy, the Huang–Rhys factor and the barrier can't be trusted. This isn't the light of a transition within Nb's own d or f shells, which wasn't calculated. In our tests of an earlier version of this method in GaN, emission peaks were 0.15 to 0.9 eV too low, or 4 to 26% of its gap.", "Where Nb has a partly filled d or f shell, its levels are less sure, since r²SCAN misplaces such a shell. That near the conduction-band bottom, and at so high a charge, (−1/−2) may not lie in the gap at all, given the error of the correction for the cell's size. The search stops at a charge of −2, though the defect may have room for more electrons. So a level may be missing, and the formation energy too high where the Fermi level is high.", "At a charge of +2, where it isn't stable, the last carriers may be the band's own, which only so small a cell holds near the defect. The level (+1/0) lies inside r²SCAN's own valence band, and would leave the gap if it moved with that edge to HSE06's. The level (−1/−2) lies inside r²SCAN's own conduction band, and would leave the gap if it moved with that edge to HSE06's.", "The chemical potentials rest on energies at 0 K in r²SCAN+rVV10, by our DFT code, of the elements, the host and any competing phases, each relaxed within its symmetry and searched for lower magnetic states in small cells. Those phases were picked from lists of known and predicted crystals by earlier calculations and learned potentials' estimates, so one may have been missed. Unmeasured cells that seem to be only the host with a little of the guest weren't counted."], "on HSE06": ["Our DFT code then relaxed the perfect cell and five of the defect's structures in HSE06, on the same lattice but without dispersion forces. The perfect cell's atoms hardly moved. The valence-band top is the perfect cell's highest level, moved by HSE06's step from its k-point to the true top, and the gap of 1.8 eV is HSE06's by our DFT code.", "At each structure's end our DFT code searched for a lower electronic state, with the net spin free. The atoms were held in that search, so it can miss a state that is lower only once they have moved. For the states that count it found none more than 0.03 eV lower.", "With r²SCAN+rVV10, VASP also relaxed the states that are stable or nearly so in a larger supercell, of 128 atoms whose images lie 17.4 Å apart, and corrected them likewise. That changed their energies by −0.01 eV at +2, +0.04 eV at +1, +0.02 eV at 0, +0.09 eV at −1 and +0.05 eV at −2. In that cell they and the perfect crystal were last relaxed with four k-points in place of one, which by itself changed their energies by up to 0.05 eV. HSE06 wasn't run in that cell, and its energies at those charges are given the same changes. Any other charge takes the change of the nearest one that was repeated.", "As the Fermi level rises through the gap, the defect's charge goes from +1 to 0, then −1, then −2. (+1/0) lies 0.07 eV above the valence-band top and 1.68 eV below the conduction-band bottom. (0/−1) lies 1.41 eV above the valence-band top and 0.35 eV below the conduction-band bottom. (−1/−2) lies 1.67 eV above the valence-band top and 0.09 eV below the conduction-band bottom.", "Counting from the valence-band top, the study from r²SCAN+rVV10's energies, in the same gap, has (+1/0) at 0.24 eV; (0/−1) at 1.42 eV; (−1/−2) at 1.69 eV.", "At a charge of +1, with one unpaired electron and 88% of the atoms' spin on one Nb, it has 4 Sb at 2.72 Å, where Al had 4 Sb at 2.67 Å. At a charge of 0, with two unpaired electrons and 84% of the atoms' spin on one Nb, it has 4 Sb at 2.74 Å, where Al had 4 Sb at 2.67 Å. At a charge of −1, with three unpaired electrons and 69% of the atoms' spin on one Nb, it has 3 Al at 2.85 to 2.88 Å and 6 Sb at 2.91 to 3.12 Å, where Al had 4 Sb at 2.67 Å (of which 1 Sb is now 4.70 Å away), and lies 2.5 Å off the site. At a charge of −2, with two unpaired electrons and 69% of the atoms' spin on one Nb, it has 3 Al at 2.66 to 2.85 Å and 6 Sb at 2.92 to 3.12 Å, where Al had 4 Sb at 2.67 Å (of which 1 Sb is now 4.78 Å away), and lies 2.6 Å off the site.", "The defect's own relaxation in HSE06 gained 0.01 eV at +2, 0.00 eV at +1, 0.00 eV at 0, 0.01 eV at −1 and 0.00 eV at −2.", "At a charge of −1 the defect can capture a hole from the valence-band top, which frees 1.41 eV. The atoms then rearrange, by 24.4 amu^½ Å in mass-weighted distance, and give 0.80 eV to phonons, so the emission peaks at 0.61 eV. An atom moves by 1.5 Å or more, even to the nearest copy of the final structure. Any error in HSE06's gap passes into these energies. One pair of parabolas doesn't describe so long a move, so the phonons' energy, the Huang–Rhys factor and the barrier can't be trusted. This isn't the light of a transition within Nb's own d or f shells, which wasn't calculated. This hybrid's light, as it's calculated here, wasn't checked against measurement.", "Where Nb has a partly filled d or f shell, its levels are less sure, since its starting structures and spins come from semilocal functionals, and a hybrid too can misplace such a shell. That near the conduction-band bottom, and at so high a charge, (−1/−2) may not lie in the gap at all, given the error of the correction for the cell's size. The search stops at a charge of −2, though the defect may have room for more electrons. So a level may be missing where the Fermi level is high.", "The level (+1/0) lies so near the valence-band top that the charge +1 may not be stable."], "on DD-RSH-CAM": ["Our DFT code then relaxed the perfect cell and five of the defect's structures in DD-RSH-CAM, on the same lattice but without dispersion forces. The perfect cell's atoms hardly moved. The valence-band top is the perfect cell's highest level, moved by DD-RSH-CAM's step from its k-point to the true top, and the gap of 1.8 eV is DD-RSH-CAM's by our DFT code. DD-RSH-CAM's share of exact exchange falls from 100% at short range to 10% at long range, which is the inverse of the crystal's electronic permittivity, and is half way between at 0.4 Å.", "At each structure's end our DFT code searched for a lower electronic state, with the net spin free. The atoms were held in that search, so it can miss a state that is lower only once they have moved. For the states that count it found none more than 0.03 eV lower.", "With r²SCAN+rVV10, VASP also relaxed the states that are stable or nearly so in a larger supercell, of 128 atoms whose images lie 17.4 Å apart, and corrected them likewise. That changed their energies by −0.01 eV at +2, +0.04 eV at +1, +0.02 eV at 0, +0.09 eV at −1 and +0.05 eV at −2. In that cell they and the perfect crystal were last relaxed with four k-points in place of one, which by itself changed their energies by up to 0.05 eV. DD-RSH-CAM wasn't run in that cell, and its energies at those charges are given the same changes. Any other charge takes the change of the nearest one that was repeated.", "As the Fermi level rises through the gap, the defect's charge goes from +1 to 0, then −1, then −2. (+1/0) lies 0.04 eV above the valence-band top and 1.75 eV below the conduction-band bottom. (0/−1) lies 1.35 eV above the valence-band top and 0.44 eV below the conduction-band bottom. (−1/−2) lies 1.71 eV above the valence-band top and 0.08 eV below the conduction-band bottom.", "Counting from the valence-band top, the study from r²SCAN+rVV10's energies, in HSE06's gap of 1.8 eV, has (+1/0) at 0.24 eV; (0/−1) at 1.42 eV; (−1/−2) at 1.69 eV. That puts (+1/0) 1.52 eV, (0/−1) 0.33 eV and (−1/−2) 0.07 eV below HSE06's conduction-band bottom.", "At a charge of +1, with one unpaired electron and 90% of the atoms' spin on one Nb, it has 4 Sb at 2.72 Å, where Al had 4 Sb at 2.67 Å. At a charge of 0, with two unpaired electrons and 85% of the atoms' spin on one Nb, it has 4 Sb at 2.74 Å, where Al had 4 Sb at 2.67 Å. At a charge of −1, with three unpaired electrons and 70% of the atoms' spin on one Nb, it has 3 Al at 2.85 to 2.88 Å and 6 Sb at 2.90 to 3.11 Å, where Al had 4 Sb at 2.67 Å (of which 1 Sb is now 4.67 Å away), and lies 2.5 Å off the site. At a charge of −2, with two unpaired electrons and 71% of the atoms' spin on one Nb, it has 3 Al at 2.66 to 2.85 Å and 6 Sb at 2.92 to 3.12 Å, where Al had 4 Sb at 2.67 Å (of which 1 Sb is now 4.78 Å away), and lies 2.6 Å off the site.", "The defect's own relaxation in DD-RSH-CAM gained 0.01 eV at +2, 0.00 eV at +1, 0.00 eV at 0, 0.01 eV at −1 and 0.00 eV at −2.", "At a charge of −1 the defect can capture a hole from the valence-band top, which frees 1.35 eV. The atoms then rearrange, by 24.5 amu^½ Å in mass-weighted distance, and give 0.75 eV to phonons, so the emission peaks at 0.59 eV. An atom moves by 1.5 Å or more, even to the nearest copy of the final structure. Any error in DD-RSH-CAM's gap passes into these energies. One pair of parabolas doesn't describe so long a move, so the phonons' energy, the Huang–Rhys factor and the barrier can't be trusted. This isn't the light of a transition within Nb's own d or f shells, which wasn't calculated. This hybrid's light, as it's calculated here, wasn't checked against measurement.", "Where Nb has a partly filled d or f shell, its levels are less sure, since its starting structures and spins come from semilocal functionals, and a hybrid too can misplace such a shell. That near the conduction-band bottom, and at so high a charge, (−1/−2) may not lie in the gap at all, given the error of the correction for the cell's size. The search stops at a charge of −2, though the defect may have room for more electrons. So a level may be missing where the Fermi level is high.", "The level (+1/0) lies so near the valence-band top that the charge +1 may not be stable."]}, "run_times": ["HSE06 single point, with a search for lower states, in our DFT code, 2 runs (54 atoms): 125 to 407 s each on 8 vCPUs (AMD EPYC, Intel Xeon).", "HSE06 relaxation, with a search for lower states, in our DFT code, 6 runs (54 atoms): 87 to 717 s each on 8 vCPUs (AMD EPYC, Intel Xeon).", "HSE06 band edges of the host in our DFT code (2 atoms): 5 s on 16 vCPUs (AMD EPYC).", "DD-RSH-CAM single point, with a search for lower states, in our DFT code, 2 runs (54 atoms): 146 to 503 s each on 8 vCPUs (AMD EPYC, Intel Xeon).", "DD-RSH-CAM relaxation, with a search for lower states, in our DFT code, 6 runs (54 atoms): 109 to 1,351 s each on 8 vCPUs (AMD EPYC, Intel Xeon).", "DD-RSH-CAM band edges of the host in our DFT code (2 atoms): 6 s on 16 vCPUs (AMD EPYC).", "HSE06 single point of a reference in our DFT code, 2 runs (1 atoms): 11 to 20 s each on 8 vCPUs (AMD EPYC).", "r²SCAN+rVV10 single point, with a search for lower states, in our DFT code, 5 runs (54 atoms): 55 to 379 s each on 8 vCPUs (AMD EPYC, Intel Xeon).", "r²SCAN+rVV10 single point of a reference in our DFT code, 2 runs (1 atoms): 3 to 10 s each on 8 vCPUs (AMD EPYC, Intel Xeon)."]}